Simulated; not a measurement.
{"formula": "Ti6O", "space_group": "P-31c", "property": "surface energy and work function", "of": {"face": "(1 1 -2 2)", "termination": "3 Ti, with O at 0.16 Å beneath it as cut"}, "method": {"name": "r²SCAN on a slab", "program": "dft", "known_error": "In our r²SCAN tests, work functions were 0.2 eV too low on average and up to 0.7 (37 faces of 16 crystals), and five elements' mean surface energies within 21% of measurement; compounds' are untested."}, "notes": ["The surface stress is rough: in our test on one face of a metal, it went from 0.8 to 1.9 N/m with the mesh and the thickness.", "The cut breaks 44.3 Ti–Ti (2.81 to 3.03 Å) and 4.2 Ti–O (2.09 Å) bonds per nm², for the two new faces together.", "The slab is bare and stoichiometric. A learned potential (PET-OMat) chose its cut and starting positions, from which r²SCAN relaxed it. A reconstruction may have been missed, and no other thickness was tried."], "values": {"surface_energy_J_per_m2": 2.07, "work_function_eV": 3.93, "tensile_surface_stress_averaged_over_directions_N_per_m": 1.8, "outer_atoms_move_out_from_slab_middle_A": {"Ti": -0.09}}, "structure": {"cell": {"a": 5.103, "c": 9.444}, "sites": [["Ti", "12i", -0.005, 0.3317, 0.619], ["O", "2c", "1/3", "2/3", 0.25]], "relaxed_in": "r²SCAN", "starting_structure": "a measured one from the Crystallography Open Database", "slab": {"atoms": 70, "thickness_A": 11.2, "surface_cell": {"a": 8.84, "b": 10.73, "gamma": 90.0}}}, "ground_state": {"method": "r²SCAN", "program": "dft", "energy_above_hull_meV_per_atom": 0, "magnetic_order": "none"}, "run_times": {"this_property": ["The learned potential PET-OMat, first guess at the structure, which DFT may not use (14 atoms): 9 s on 4 vCPUs (AMD EPYC).", "The learned potential PET-OMat, screening and relaxations of candidate slabs, 3 runs (at most 112 atoms): from 38 s (1 face) to 2.8 min (14 faces) on 16 vCPUs, summing to 4.2 min.", "r²SCAN relaxation in a fixed cell, 4 runs (cell with vacuum): from 90 s (28 atoms, 64 k-points, 5 steps) to 13 min (56 atoms, 40 k-points, 6 steps) on 16 vCPUs (AMD EPYC), summing to 28 min.", "r²SCAN single point, 8 runs: from 12 s (14 atoms, 847 k-points) to 4.0 min (70 atoms, 42 k-points, cell with vacuum) on 16 vCPUs, summing to 13 min.", "Together these used 12 vCPU-hours.", "These runs were for 4 cuts of its faces together."]}}